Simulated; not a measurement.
{"formula": "Fe3Si", "space_group": "Fm-3m", "property": "relaxed structure and ground state", "method": {"name": "r²SCAN", "program": "VASP 6.6.1", "in_general": "The crystal is relaxed with density functional theory in VASP, a plane-wave PAW code, using r²SCAN, a meta-GGA functional, with spin. DFT starts from a learned potential's guess (PET-MAD or PET-OMat) where that lies near the starting structure, and from the starting structure too where the guess goes far. A few collinear magnetic orders are tried wherever a moment survives, and the relaxation keeps the starting symmetry unless such an order lowers it. All this is at 0 K, for perfectly ordered crystals, without zero-point energy, spin–orbit coupling, a Hubbard U or long-range dispersion forces. VASP gives the energies, forces and stresses, and our own optimiser moves the atoms and the cell, with the stress corrected for the finite cutoff.", "caveats": ["In our tests r²SCAN made most magnetic metals' net moments too large, a few by over half. A weak moment can be several times too large, and even a large one may not be real.", "r²SCAN puts the magnetic metals Cr, Fe and Co too low in energy beside many of their compounds, so one that has been made can seem unstable, most of all where that element is among its competing phases. In our tests, the formation energies of CoSb, Co₂P, Zr₂Co, HfCo₂, FeGe, FeSi and Cr₃Si lay about 0.1 to 0.2 eV per atom above measured ones, but those of Pt's alloys with Cr or Fe (CrPt₃, FePt, FePt₃ and Fe₃Pt) lay about as far below."]}, "notes": ["r²SCAN puts the magnetic metals Cr, Fe and Co too low in energy beside many of their compounds, so one that has been made can seem unstable, most of all where that element is among its competing phases. In our tests, the formation energies of CoSb, Co₂P, Zr₂Co, HfCo₂, FeGe, FeSi and Cr₃Si lay about 0.1 to 0.2 eV per atom above measured ones, but those of Pt's alloys with Cr or Fe (CrPt₃, FePt, FePt₃ and Fe₃Pt) lay about as far below.", "In our tests r²SCAN made most magnetic metals' net moments too large, a few by over half. A weak moment can be several times too large, and even a large one may not be real."], "structure": {"cell": {"a": 5.617}, "sites": [["Fe", "4a", 0, 0, 0], ["Fe", "8c", 0.25, 0.25, 0.25], ["Si", "4b", 0.5, 0.5, 0.5]], "relaxed_in": "r²SCAN", "starting_structure": "a measured one from the Crystallography Open Database", "before_relaxation": {"space_group": "Fm-3m", "cell": {"a": 5.662}, "sites": [["Fe", "4a", 0, 0, 0], ["Fe", "8c", 0.25, 0.25, 0.25], ["Si", "4b", 0.5, 0.5, 0.5]]}}, "values": {"volume_Å3_per_atom": 11.07, "density_g_per_cm3": 7.33, "formation_energy_eV_per_atom": -0.202, "cohesive_energy_eV_per_atom": 4.87, "band_gap_eV": 0.0, "magnetic_order": "ferromagnetic", "net_spin_moment_μB_per_formula_unit": 6.55, "largest_atomic_spin_moment_μB": 2.65}, "measured": ["Measured at an unlisted temperature: a = 5.662 Å (Buschow et al., Journal of Magnetism and Magnetic Materials, 1983; COD 9015475). The relaxed volume is 2.4% smaller."], "notes_on_the_results": {"notes": ["Relaxed Fe₃Si: space group Fm-3m, 4 atoms in the primitive cell, 11.07 Å³ per atom, 7.33 g/cm³", "Neighbours: Fe1 has 8 Fe at 2.43 Å and 6 Si at 2.81 Å. Fe2 has 4 Si at 2.43 Å and 10 Fe (4 at 2.43 and 6 at 2.81 Å). Si has 14 Fe (8 at 2.43 and 6 at 2.81 Å). The shortest Si–Si distance is 3.97 Å.", "Formation energy: −0.202 eV per atom, from ferromagnetic bcc Fe (space group Im-3m) and Si (space group Fd-3m).", "Magnetism: ferromagnetic, with a net moment of 6.55 μB per formula unit (μ₀M = 1.722 T). The moments within atomic spheres, whose radii are about 0.4 of each atom's shortest bond and so grow with it, are Fe1 2.65, Fe2 2.14, Si −0.09 μB.", "This is the lowest state found from 14 collinear starts. On the structure relaxed from parallel spins, rougher runs with fewer k-points give the states these energies in meV per Fe, by the share of pairs that are opposed: parallel, 0; 1/4 of Fe1–Fe2 at 2.44 Å and 1/3 of Fe2–Fe2 at 2.81 Å, +81; 1/4 of Fe1–Fe2 at 2.44 Å and half of Fe2–Fe2 at 2.81 Å, +86; all of Fe1–Fe2 at 2.44 Å and none of Fe2–Fe2 at 2.81 Å (1.7 to 2.0 μB on Fe), +418. With each relaxed and with the full k-points, the best other state of short period lies 78 meV per Fe higher. An order that turns over less often, as with two layers up and two down, or unevenly, as with one spin in four, lies closer to parallel spins, at +59 meV per Fe with the full k-points, but isn't counted as the best other state. The list leaves out further states, from +152 up.", "Band gap (r²SCAN): none, so it is a metal. The density of states at the Fermi level, averaged over about 0.1 eV, is 0.69 per eV per atom. Its spin polarisation is 39%, in favour of the minority spin."]}, "run_times": {"this_calculation": ["VASP, r²SCAN single point, 14 runs (light settings): from 37 s (4 atoms, 5×5×5 k-mesh, spin-polarised) to 9.1 min (4 atoms, 8×8×8 k-mesh, spin-polarised) on 4 vCPUs (Intel Xeon), summing to 51 min.", "VASP, r²SCAN single point, 3 runs (spin-polarised): from 3.8 min (8 atoms, 500 k-points) to 22 min (16 atoms, 240 k-points) on 16 vCPUs (AMD EPYC), summing to 31 min.", "The learned potential PET-OMat, finite-difference Hessian to precondition DFT's relaxation, 5 runs: from 8 s (4 atoms) to 11 s (16 atoms) on 4 vCPUs (AMD EPYC), summing to 48 s.", "VASP, r²SCAN relaxation (4 atoms, 432 k-points, spin-polarised, 3 steps): 3.4 min on 4 vCPUs (Intel Xeon).", "VASP, r²SCAN relaxation, 4 runs (spin-polarised): from 2.2 min (4 atoms, 14×14×14 k-mesh, 2 steps) to 30 min (16 atoms, 108 k-points, 5 steps) on 16 vCPUs, summing to 51 min.", "VASP, r²SCAN single point with band energies (4 atoms, 14×14×14 k-mesh, bands at 96 k-points, spin-polarised): 1.9 min on 16 vCPUs (Intel Xeon).", "Together these used 26 vCPU-hours."]}}